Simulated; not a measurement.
{"formula": "Hf3Zn3C", "space_group": "Fd-3m", "property": "shifts of the vibrations at Γ with pressure", "method": {"name": "harmonic modes at Γ, from force constants by perturbation theory in r²SCAN, in cells with 2% less and more volume, with the shape and atoms relaxed", "program": "The DFT code, with our own scripts for the modes and their slopes", "known_error": "In our only test on a metal, Sb, the slope was nearly twice the measured one, while in 14 insulators without moments, half of 62 measured slopes, all under 10 cm⁻¹ per GPa, were met within 0.4."}, "notes": ["A Grüneisen parameter is −d ln ν/d ln V, and a slope is that times the frequency over the bulk modulus, both at zero pressure and 0 K.", "In our tests, two codes' Grüneisen parameters differed by up to 0.15 for lines above 170 cm⁻¹, and mostly by up to 0.4 for those from 90 to 150, and none under 90 was compared. For a line near 90 cm⁻¹ that pressure softens fast, they were −5.9 and −4.4.", "In our tests on 20 non-magnetic metals in r²SCAN, 1.5 times the k-points along each axis changed the highest line's Grüneisen parameter by 3% or less in 18, and by 10 and 14% in the other two.", "The k-points can move a metal's low modes far: in our tests a denser mesh raised one by half in one metal, and made a large imaginary one real in another.", "The values leave out spin–orbit coupling."], "caution": "Some of these results are doubtful; see the notes after them.", "values": {"highest_mode_slope_cm-1_per_GPa": 3.5, "highest_mode_gruneisen_parameter": 0.85, "least_gruneisen_parameter_of_modes_from_50_cm-1": 0.7, "modes": [{"frequency_cm-1": 80, "symmetry": "Eu", "allowed_in": "neither Raman nor infrared", "gruneisen_parameter": 1.2, "slope_cm-1_per_GPa": 0.7, "kinetic_energy_and_motion": "Hf 94%"}, {"frequency_cm-1": 88, "symmetry": "Eg", "allowed_in": "Raman", "gruneisen_parameter": 1.9, "slope_cm-1_per_GPa": 1.2, "kinetic_energy_and_motion": "Hf 97%"}, {"frequency_cm-1": 102, "symmetry": "T2g", "allowed_in": "Raman", "gruneisen_parameter": 1.9, "slope_cm-1_per_GPa": 1.3, "kinetic_energy_and_motion": "Hf 93%"}, {"frequency_cm-1": 106, "symmetry": "T2u", "allowed_in": "neither Raman nor infrared", "gruneisen_parameter": 2.2, "slope_cm-1_per_GPa": 1.6, "kinetic_energy_and_motion": "Hf 61%, Zn 37%"}, {"frequency_cm-1": 110, "symmetry": "T1g", "allowed_in": "neither Raman nor infrared", "gruneisen_parameter": 1.1, "slope_cm-1_per_GPa": 0.9, "kinetic_energy_and_motion": "Hf 86%"}, {"frequency_cm-1": 111, "symmetry": "T1u", "allowed_in": "infrared", "gruneisen_parameter": 1.5, "slope_cm-1_per_GPa": 1.1, "kinetic_energy_and_motion": "Hf 57%, Zn 42%"}, {"frequency_cm-1": 119, "symmetry": "Eu", "allowed_in": "neither Raman nor infrared", "gruneisen_parameter": 2.3, "slope_cm-1_per_GPa": 1.9, "kinetic_energy_and_motion": "Zn 97%"}, {"frequency_cm-1": 120, "symmetry": "T2u", "allowed_in": "neither Raman nor infrared", "gruneisen_parameter": 1.5, "slope_cm-1_per_GPa": 1.2, "kinetic_energy_and_motion": "Zn 64%, Hf 35%"}, {"frequency_cm-1": 121, "symmetry": "T1u", "allowed_in": "infrared", "gruneisen_parameter": 1.0, "slope_cm-1_per_GPa": 0.8, "kinetic_energy_and_motion": "Hf 71%, Zn 29%"}, {"frequency_cm-1": 122, "symmetry": "T2g", "allowed_in": "Raman", "gruneisen_parameter": 1.2, "slope_cm-1_per_GPa": 1.0, "kinetic_energy_and_motion": "Hf 82%, Zn 18%"}, {"frequency_cm-1": 128, "symmetry": "T1u", "allowed_in": "infrared", "gruneisen_parameter": 1.4, "slope_cm-1_per_GPa": 1.3, "kinetic_energy_and_motion": "Hf 52%, Zn 47%"}, {"frequency_cm-1": 131, "symmetry": "T1g", "allowed_in": "neither Raman nor infrared", "gruneisen_parameter": 2.0, "slope_cm-1_per_GPa": 1.8, "kinetic_energy_and_motion": "Hf 94%"}, {"frequency_cm-1": 132, "symmetry": "A2u", "allowed_in": "neither Raman nor infrared", "gruneisen_parameter": 0.7, "slope_cm-1_per_GPa": 0.7, "kinetic_energy_and_motion": "Hf 100%"}, {"frequency_cm-1": 133, "symmetry": "A1g", "allowed_in": "Raman", "gruneisen_parameter": 2.4, "slope_cm-1_per_GPa": 2.2, "kinetic_energy_and_motion": "Hf 100%"}, {"frequency_cm-1": 149, "symmetry": "T2u", "allowed_in": "neither Raman nor infrared", "gruneisen_parameter": 1.3, "slope_cm-1_per_GPa": 1.3, "kinetic_energy_and_motion": "Hf 95%"}, {"frequency_cm-1": 151, "symmetry": "T1u", "allowed_in": "infrared", "gruneisen_parameter": 2.2, "slope_cm-1_per_GPa": 2.3, "kinetic_energy_and_motion": "Zn 61%, Hf 39%"}, {"frequency_cm-1": 154, "symmetry": "A2u", "allowed_in": "neither Raman nor infrared", "gruneisen_parameter": 2.2, "slope_cm-1_per_GPa": 2.3, "kinetic_energy_and_motion": "Zn 100%"}, {"frequency_cm-1": 157, "symmetry": "T1g", "allowed_in": "neither Raman nor infrared", "gruneisen_parameter": 2.0, "slope_cm-1_per_GPa": 2.2, "kinetic_energy_and_motion": "Zn 79%, Hf 21%"}, {"frequency_cm-1": 158, "symmetry": "T2g", "allowed_in": "Raman", "gruneisen_parameter": 1.8, "slope_cm-1_per_GPa": 2.0, "kinetic_energy_and_motion": "Zn 72%, Hf 28%"}, {"frequency_cm-1": 160, "symmetry": "Eg", "allowed_in": "Raman", "gruneisen_parameter": 2.2, "slope_cm-1_per_GPa": 2.5, "kinetic_energy_and_motion": "Zn 97%"}, {"frequency_cm-1": 166, "symmetry": "T1u", "allowed_in": "infrared", "gruneisen_parameter": 1.8, "slope_cm-1_per_GPa": 2.0, "kinetic_energy_and_motion": "Zn 95%"}, {"frequency_cm-1": 176, "symmetry": "T2g", "allowed_in": "Raman", "gruneisen_parameter": 2.1, "slope_cm-1_per_GPa": 2.6, "kinetic_energy_and_motion": "Zn 97%"}, {"frequency_cm-1": 181, "symmetry": "T2u", "allowed_in": "neither Raman nor infrared", "gruneisen_parameter": 2.22, "slope_cm-1_per_GPa": 2.8, "kinetic_energy_and_motion": "Zn 95%"}, {"frequency_cm-1": 185, "symmetry": "T2g", "allowed_in": "Raman", "gruneisen_parameter": 1.65, "slope_cm-1_per_GPa": 2.1, "kinetic_energy_and_motion": "Hf 95%"}, {"frequency_cm-1": 188, "symmetry": "A1g", "allowed_in": "Raman", "gruneisen_parameter": 2.11, "slope_cm-1_per_GPa": 2.8, "kinetic_energy_and_motion": "Zn 100%"}, {"frequency_cm-1": 193, "symmetry": "Eu", "allowed_in": "neither Raman nor infrared", "gruneisen_parameter": 2.23, "slope_cm-1_per_GPa": 3.0, "kinetic_energy_and_motion": "Zn 97%"}, {"frequency_cm-1": 222, "symmetry": "T1u", "allowed_in": "infrared", "gruneisen_parameter": 2.15, "slope_cm-1_per_GPa": 3.3, "kinetic_energy_and_motion": "Zn 99%"}, {"frequency_cm-1": 222, "symmetry": "A2u", "allowed_in": "neither Raman nor infrared", "gruneisen_parameter": 1.98, "slope_cm-1_per_GPa": 3.0, "kinetic_energy_and_motion": "Zn 100%"}, {"frequency_cm-1": 500, "symmetry": "T1u", "allowed_in": "infrared", "gruneisen_parameter": 1.29, "slope_cm-1_per_GPa": 4.5, "kinetic_energy_and_motion": "C 98%; stretches Hf–C"}, {"frequency_cm-1": 512, "symmetry": "T2u", "allowed_in": "neither Raman nor infrared", "gruneisen_parameter": 1.46, "slope_cm-1_per_GPa": 5.2, "kinetic_energy_and_motion": "C 96%; stretches Hf–C"}, {"frequency_cm-1": 588, "symmetry": "Eu", "allowed_in": "neither Raman nor infrared", "gruneisen_parameter": 1.42, "slope_cm-1_per_GPa": 5.8, "kinetic_energy_and_motion": "C 99%; stretches Hf–C"}, {"frequency_cm-1": 592, "symmetry": "T1u", "allowed_in": "infrared", "gruneisen_parameter": 1.31, "slope_cm-1_per_GPa": 5.4, "kinetic_energy_and_motion": "C 99%; stretches Hf–C"}, {"frequency_cm-1": 593, "symmetry": "A2u", "allowed_in": "neither Raman nor infrared", "gruneisen_parameter": 0.85, "slope_cm-1_per_GPa": 3.5, "kinetic_energy_and_motion": "C 100%; stretches Hf–C"}], "bulk_modulus_GPa": 144}, "structure": {"origin_choice": 2, "cell": {"a": 12.036}, "sites": [["Hf", "48f", 0.4354, 0.125, 0.125], ["Zn", "16c", 0, 0, 0], ["Zn", "32e", 0.206, 0.206, 0.206], ["C", "16d", 0.5, 0.5, 0.5]], "relaxed_in": "r²SCAN", "starting_structure": "a calculated one from the Materials Project"}, "ground_state": {"method": "r²SCAN", "program": "dft", "energy_above_hull_meV_per_atom": 0, "magnetic_order": "none"}, "notes_on_the_results": {"notes": ["If it's really a metal, free electrons largely hide the infrared lines.", "A separate calculation of its harmonic spectrum, by frozen waves, found no imaginary mode at its own wavevectors."]}, "run_times": {"this_property": ["r²SCAN relaxation in a fixed cell, 3 runs (28 atoms, 6×6×6 k-mesh): from 20 s to 54 s (both of those: 4 steps) on 16 vCPUs, summing to 1.7 min.", "r²SCAN DFPT Γ-point phonons with their ground state, 3 runs (28 atoms, 6×6×6 k-mesh): 58 to 69 min each on 32 vCPUs (Intel Xeon), summing to 3.1 h.", "Together these used 100 vCPU-hours."]}}